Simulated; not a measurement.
{"formula": "Ba2FeO4", "space_group": "Pnma", "property": "refractive index and optical absorption", "method": {"name": "r²SCAN+U by independent particles, moved to HSE06's gap, without excitons, local fields, phonons or spin–orbit coupling", "program": "dft", "known_error": "We have no test on magnets, and in our tests on 54 other crystals with direct gaps over 1.2 eV, it missed the refractive index measured below the gap by 3% on average."}, "notes": ["The onsets share the error of HSE06's gap. In our tests on 44 magnetic insulators of 3d metals, HSE06 missed the measured gap, mostly an edge of absorption, by 0.7 eV on average, and was usually too wide.", "The remaining notes are on the crystal's structure and ground state.", "In our tests on oxides, the gap in r²SCAN with a U missed measured ones by 0.5 eV on average, and was about as often too wide as too narrow.", "r²SCAN+U can choose the wrong magnetic order, or give one to a crystal that really has none."], "caution": "Some of these results are doubtful; see the notes after them.", "values": {"refractive_index_at_long_wavelengths": 2.05, "electronic_permittivity": 4.22, "refractive_index_at_589_nm": 2.21, "refractive_index_at_589_nm_by_polarisation": {"along a": 2.21, "along b": 2.32, "along c": 2.08}, "birefringence_at_long_wavelengths": 0.132, "birefringence_at_589_nm": 0.231, "abbe_number": null, "onset_of_direct_absorption_at_1_per_μm_eV": 2.49, "onset_above_band_gap_eV": 0.03, "onset_of_direct_absorption_at_10_per_μm_eV": 2.53, "direct_absorption_at_589_nm_per_μm": 0, "efficiency_of_an_ideal_solar_cell_0.5_μm_thick_by_direct_absorption_percent": 10.9}, "structure": {"cell": {"a": 7.663, "b": 5.988, "c": 10.262}, "sites": [["Ba", "4c", 0.0034, 0.25, 0.197], ["Ba", "4c", 0.151, 0.25, 0.5789], ["Fe", "4c", 0.2196, 0.25, 0.9182], ["O", "4c", 0.3302, 0.25, 0.0737], ["O", "4c", 0.4912, 0.25, 0.6124], ["O", "8d", 0.2103, 0.0131, 0.3582]], "relaxed_in": "r²SCAN+U (U = 2.5 eV on Fe)", "starting_structure": "a guess, made by putting other elements into another crystal's structure, and relaxing or resizing it with learned potentials"}, "ground_state": {"method": "r²SCAN+U", "program": "dft", "energy_above_hull_meV_per_atom": 39, "magnetic_order": "antiferromagnetic"}, "notes_on_the_results": {"notes": ["Every transition is moved up by 1.26 eV, which makes the least direct gap 2.46 eV, as in HSE06. That is also its band gap.", "The transition across r²SCAN+U's least direct gap is forbidden or nearly so: its Kane energy 2|p|²/m is under 0.01 eV. The first transition at that point whose mean Kane energy is 1 eV or more lies 2.90 eV higher. But absorption is strong just above that gap, so the transition across the least direct gap doesn't describe the edge.", "The polarisations' onsets lie close together: their spread, from where one reaches 1 per μm to where all do, is 0.03 eV.", "Up to 9 eV, the mean ε₂, smoothed by 0.1 eV, has 6 peaks, of which the lowest in energy and the most prominent are 2.1 at 2.6 eV, 1.6 at 4.1 eV, 4.5 at 5.3 eV and 4.9 at 8.3 eV.", "The mean index rises by 0.5261 from 656 to 486 nm, for an Abbe number of 2.3, which doesn't count, since the crystal absorbs at or near those wavelengths.", "Sunlight (AM1.5G) offers 6.7 mA/cm² above the band gap of 2.46 eV, of which a film 500 nm thick on a mirror, with no reflection at its front, absorbs 5.5. With only the radiative loss of a perfect absorber with that gap, a film's efficiency would be 10.9%. That is as uncertain as the absorption near the edge.", "The shift exceeds the gap that it corrects, so the strength of the absorption near the edge is uncertain. Where that absorption is strong, the index is uncertain too, even at long wavelengths. In a magnet one shift for all transitions is crude, and those within an ion's own shell, which colour many such crystals, are missing.", "The order of its spins splits polarisations that the given structure makes alike, so the spread of the onsets is unsure, and the birefringence may owe something to that order.", "The remaining notes are on the crystal's structure and ground state.", "The crystal lies 39 meV per atom above another structure of this formula, one from our own calculations in space group Cmce.", "In rougher runs, whose k-points may differ, another magnetic order lies only 2.6 meV per Fe above the one that is given, and has a gap in r²SCAN+U that is about 0.3 eV narrower."]}, "run_times": {"this_property": ["HSE06 single point with band energies (56 atoms, 8 k-points, bands at 2 k-points, spin-polarised): 2.1 min on 32 vCPUs (AMD EPYC).", "r²SCAN+U single point with independent-particle optics (56 atoms, 48 k-points, 24-point k-mesh for the optics, 549 bands, k·p interpolation between the k-points, spin-polarised): 5.4 min on 16 vCPUs (AMD EPYC).", "r²SCAN+U single point with independent-particle optics (56 atoms, 48 k-points, 1 k-point for the optics, 194 empty bands, spin-polarised): 5.7 min on 16 vCPUs (AMD EPYC).", "Together these used 4.1 vCPU-hours."]}}